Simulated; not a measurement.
{"formula": "(NH4)2MoS4", "space_group": "Pnma", "property": "Bader charges", "method": {"name": "r²SCAN+rVV10, with Bader's analysis of the density", "program": "our DFT code", "known_error": "In our tests on over 100 crystals, our DFT code's and VASP's mean charges of an element differed by 0.01 e in the median, and by about 0.3 e at most, in perchlorates, where our DFT code's match a calculation with all the electrons."}, "notes": ["Sites are numbered by element in the order of the structure's list, and are given only where an element's atoms differ by 0.05 e or more.", "A Bader charge is not an oxidation state: in a salt it's usually smaller, and in an alloy it also counts how the atoms share the space.", "Our own script averages the atoms' charges, and gives any maximum of the density on a bond between two like atoms of a non-metal or metalloid to those atoms."], "caution": "The crystal's structure or ground state is in some doubt; see the notes after the results.", "structure": {"cell": {"a": 9.54, "b": 6.984, "c": 12.017}, "sites": [["N", "4c", 0.0595, 0.25, 0.1563], ["N", "4c", 0.3283, 0.25, 0.8865], ["H", "4c", -0.0081, 0.25, 0.2222], ["H", "4c", 0.2235, 0.25, 0.8672], ["H", "4c", 0.3866, 0.25, 0.8143], ["H", "4c", 0.5034, 0.25, 0.417], ["H", "8d", 0.1227, 0.1308, 0.1593], ["H", "8d", 0.1485, 0.6301, 0.4326], ["Mo", "4c", 0.2411, 0.25, 0.5684], ["S", "4c", 0.2216, 0.25, 0.3885], ["S", "4c", 0.465, 0.25, 0.6166], ["S", "8d", 0.1383, 0.5036, 0.6359]], "relaxed_in": "r²SCAN+rVV10", "starting_structure": "a measured one from the Crystallography Open Database"}, "values": {"mean_charges_e": {"N": -1.15, "H": 0.48, "Mo": 1.62, "S": -0.8}, "charges_of_unlike_sites_e": {"S1": -0.76, "S2": -0.87, "S3": -0.78}, "mean_basin_volumes_Å3": {"N": 15.2, "H": 2.9, "Mo": 14.5, "S": 32.9}}, "ground_state": {"method": "r²SCAN+rVV10", "program": "our DFT code", "energy_above_hull_meV_per_atom": 22, "magnetic_order": "none"}, "notes_on_the_results": {"notes": ["The remaining notes are on the crystal's structure and ground state.", "In our tests on crystals of molecules, so narrow a gap in r²SCAN+rVV10 was typically 25 to 40% narrower than HSE06's."]}, "run_times": {"this_property": ["Our DFT code, r²SCAN+rVV10 single point with Bader charges (60 atoms, 48 k-points): 45 s on 16 vCPUs (Intel Xeon)."]}}